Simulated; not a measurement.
{"step": "CH3CH2CH2* → CH3CH2CH* + H*", "face": "Ti₅Si₃(0001)", "about": "Part of a network of reactions for the thermal atomic layer deposition of Ti5Si3 on itself. The slab was cut from the crystal at rev-vdW-DF2's lattice (a = 7.444, c = 5.105 Å), and is 7.7 Å thick, with its lowest 53% of atoms held and Si and Ti outermost. In rev-vdW-DF2 it had the lowest surface energy of 13 endings of 3 low-index faces that aren't polar, each in its smallest cell, at chemical potentials midway between those of the film's equilibria with its two neighbouring solids. It's a magnet in rev-vdW-DF2, with up to 0.3 μB on an atom, and the learned potentials that proposed its structures take no spin. In rev-vdW-DF2's tests of this slab with Cl, CO and an adatom, a finer k-mesh than the energies' moved an energy of adsorption by up to 0.005 eV (0.2%), and more held layers by 0.08 eV (3.8%), where the percentages are of those energies' mean size. The moments lie in the slab's held underside, and the calculated crystal has none. They vary by a few μB a cell with the method and the k-mesh, at little cost in energy. r²SCAN+rVV10 would make the clean slab a stronger magnet, and 10 meV an atom lower than without spin, but that state isn't used.", "method": "Plane-wave PAW DFT in our DFT code. rev-vdW-DF2 made the structures and vibrations, from starts that learned potentials proposed, and r²SCAN+rVV10, optB88-vdW and RPBE are single points on those structures. optB88-vdW is close kin to rev-vdW-DF2, so their agreement shows little, and RPBE has no dispersion, so it binds large fragments too weakly. A star marks what is adsorbed. Each fragment is alone in its cell on a clean face, where a film that grows is crowded and rough. Energies are electronic, with no zero-point energy unless they say so. The slab is Ti54Si36, with its lowest 48 atoms held, in a cell of 1.44 nm² by 25 Å, with a dipole correction. Its k-mesh is 2×2 shifted for structures and 3×3 shifted for energies, which are extrapolated from a Gaussian smearing of 0.2 eV. Each energy had a search for lower electronic states. rev-vdW-DF2's also tested for a magnet, and the other methods have spin only where it found one. Wavenumbers are with the slab held still, so by the reduced mass the stretch of a bond to one of its atoms is too low, by up to about half where that atom is much the lighter. Reactants and products are each at their lowest found, and apart, from runs that aren't among those timed here. Atoms count as bonded within 1.22 times the sum of their covalent radii plus 0.1 Å, and hollows of different stacking aren't told apart.", "search": "The learned potential PET-MAD began 18 scans and 40 guesses with the bonds half made, and refined the lowest, which it also tried at 24 other places. Another learned potential climbed from 32 copies of the lowest tops. DFT tried 4 of the lowest paths, and a lower one may exist. Moves between sites and conformers are taken to be faster than the step. One calculator jumped between all these structures, which is the likely cause of any warning on its trajectory's energy.", "known_errors": ["Against 15 barriers of small molecules on Ru, Rh, Ir and NiAl, derived from measurements (three are those of functionals that match molecular beams, one of them RPBE), the mean absolute error was 0.41 eV (46% of the mean size) in rev-vdW-DF2, 0.50 (55%) in r²SCAN+rVV10, 0.35 (39%) in optB88-vdW and 0.16 (18%) in RPBE. On average rev-vdW-DF2 put the 7 from the gas 0.56 eV (77%) too low, the 5 splittings on the surface 0.29 eV (31%) too low and the 3 recombinations 0.28 eV (22%) too high. In rev-vdW-DF2, 29 differences between them of over 0.2 eV (0.87 on average) were 58% off, and 86% had the right sign. So rev-vdW-DF2 missed our pass mark (0.2 eV and 25%, with differences under 50% off and 85% right in sign). RPBE met it. Trends between faces are barely tested. No measured case had a halogen, a precursor or a large ligand, or was on Mo or a silicide.", "A random 162 steps were searched again on PET-MAD alone, about three times as hard and from another seed. In rev-vdW-DF2 its top was over 0.1 eV lower (about 14% of a typical barrier) in 24, and that much higher in 11. Only 10 of the lower ones were converged saddles that lead to the products, and those were at most 0.5 eV lower.", "As a test of the program alone, VASP made r²SCAN+rVV10 single points on the same structures for 1099 steps of smaller fragments without spin. Its barriers differed from our DFT code's by a mean 0.004 eV (0.6% of their mean size), and by at most 0.03."], "outcome": "The top is a saddle that was converged on DFT's forces, with a negative curvature along its mode. DFT relaxations from its two sides gave the structures before and after it. Those could stop at 0.05 eV/Å, so either may be a shelf and no true minimum.", "top_above_the_reactants_eV": {"rev-vdW-DF2": 0.98, "r²SCAN+rVV10": 1.06, "optB88-vdW": 0.99, "RPBE": 1.12, "range": "0.14 eV, 13% of their mean size (0.08 eV without RPBE)"}, "reaction_energy_eV": {"rev-vdW-DF2": -0.74, "r²SCAN+rVV10": -0.77, "optB88-vdW": -0.71, "RPBE": -0.57, "range": "0.20 eV, 29% of their mean size (0.06 eV without RPBE)", "signs": "agree"}, "rates": {"about": "By transition-state theory, at kT/h over the highest in free energy of the top and the two sides, with no tunnelling, diffusion or count of equivalent paths. Where two fragments meet, a constant is per site, and is to be multiplied by both coverages. The adsorbate's atoms vibrate harmonically on a rigid slab, with imaginary modes and those under 50 cm⁻¹ raised to that, which understates the entropy of what is loosely bound.", "°C": [200, 300, 400], "forward": {"rev-vdW-DF2_zero_point_change_to_the_top_eV": -0.18, "rev-vdW-DF2_prefactor_over_the_top_at_300_°C_per_s": "1.1e+13", "log10_rate_constant_per_s": {"rev-vdW-DF2": [4.5, 6.1, 7.2], "r²SCAN+rVV10": [3.5, 5.3, 6.5], "optB88-vdW": [4.3, 5.9, 7.1], "RPBE": [3.0, 4.8, 6.1], "range": [1.5, 1.3, 1.1], "range_without_RPBE": [1.0, 0.8, 0.7]}}, "backward": {"rev-vdW-DF2_zero_point_change_to_the_top_eV": -0.05, "rev-vdW-DF2_prefactor_over_the_top_at_300_°C_per_s": "7.8e+12", "log10_rate_constant_per_s": {"rev-vdW-DF2": [-5.0, -1.8, 0.4], "r²SCAN+rVV10": [-6.2, -2.8, -0.4], "optB88-vdW": [-4.8, -1.6, 0.6], "RPBE": [-4.6, -1.5, 0.7], "range": [1.6, 1.3, 1.1], "range_without_RPBE": [1.4, 1.2, 1.0]}}}, "in_rev-vdW-DF2": {"apart": {"CH3CH2CH2*": "C to 3 Ti; H to 1 Ti (×3); C to 1 Ti", "CH3CH2CH*": "C to 3 Ti; H to 1 Ti (×2); C to 1 Ti", "H*": "H to 3 Ti"}, "along_the_path": {"before": {"eV_against_the_top_on_the_structures_mesh": -0.97, "parting_C1–H2_Å": 1.13, "bonded": "C to 3 Ti; H to 1 Ti (×3); C to 1 Ti"}, "top": {"eV_against_the_top_on_the_structures_mesh": 0.0, "parting_C1–H2_Å": 1.95, "bonded": "C to 3 Ti; H to 1 Ti (×3); C to 1 Ti"}, "after": {"eV_against_the_top_on_the_structures_mesh": -0.11, "parting_C1–H2_Å": 2.81, "bonded": "C to 3 Ti; H to 1 Ti (×3); C to 1 Ti"}}, "at_the_top": {"bonds_to_the_slab_Å": {"C1–Ti(s)": [2.15, 2.15, 2.4], "H2–Ti(s)": [1.76], "H3–Ti(s)": [2.05], "C4–Ti(s)": [2.48], "H5–Ti(s)": [2.03]}, "own_bonds_Å": {"C1–C4": 1.52, "C4–H5": 1.14, "C4–C7": 1.53}, "bader_charge_e": "not given, as its basins were doubtful", "work_function_eV": {"clean": 4.54, "with_it": 4.34}, "d_band_centre_of_the_bonded_atoms_when_clean_eV": 0.95, "moment_of_the_cell_μB": {"clean": 2.07, "with_it": 0.21}, "largest_move_of_a_slab_atom_Å": 0.2, "wavenumbers_cm-1": "565i 93 105 168 198 249 337 402 477 527 689 725 878 1026 1032 1043 1202 1248 1291 1357 1435 1439 1501 1509 2523 2697 2943 2955 3011 3016", "structure_Å": "C1 0.00 0.00 1.22; H2 1.55 1.08 1.67; H3 -0.65 0.77 1.72; C4 0.26 -1.07 2.27; H5 0.53 -2.08 1.81; H6 1.18 -0.83 2.82; C7 -0.89 -1.32 3.25; H8 -0.66 -2.16 3.92; H9 -1.83 -1.55 2.71; H10 -1.06 -0.42 3.86; Ti(s) 0.22 -1.64 -0.15; Ti(s) -1.27 0.98 -0.22; Ti(s) 1.75 1.00 -0.08"}}, "doubts": ["Some of these results are doubtful; see the notes after them."], "notes_on_the_results": {"doubts": ["CH3CH2CH2* has no spin in r²SCAN+rVV10, which would make the slab a stronger magnet. Its energy includes rev-vdW-DF2's change with spin less the clean slab's, of -0.04 eV.", "CH3CH2CH2* had the program's warning on its electronic state: unconfirmed state.", "CH3CH2CH* has no spin in r²SCAN+rVV10, which would make the slab a stronger magnet. Its energy includes rev-vdW-DF2's change with spin less the clean slab's, of -0.01 eV.", "CH3CH2CH* had the program's warning on its electronic state: unconfirmed state.", "H* has no spin in r²SCAN+rVV10, which would make the slab a stronger magnet. Its energy includes rev-vdW-DF2's change with spin less the clean slab's, of -0.03 eV.", "H* had the program's warning on its electronic state: changed order, unconfirmed state.", "The top has no spin in r²SCAN+rVV10, which would make the slab a stronger magnet. Its energy includes rev-vdW-DF2's change with spin less the clean slab's, of -0.01 eV.", "The top had the program's warning on its electronic state: unconfirmed state."]}, "run_times": ["a search for a fragment's poses with the learned potential PET-MAD (100 atoms): 882 s on 16 vCPUs (AMD EPYC).", "a search for a step's saddles with the learned potential PET-MAD (100 atoms): 878 s on 16 vCPUs (AMD EPYC).", "rev-vdW-DF2 search for a saddle and its ends in our DFT code, with the learned potential PET-MAD choosing the steps, 2 runs (100 atoms): 1,670 to 2,941 s each on 16 vCPUs (AMD EPYC).", "rev-vdW-DF2 relaxation of a slab in our DFT code (90 atoms): 360 s on 16 vCPUs (AMD EPYC).", "rev-vdW-DF2 single point on a slab in our DFT code, with a search for lower electronic states, 5 runs (90 to 100 atoms): 38 to 9,352 s each on 16 vCPUs (AMD EPYC, Intel Xeon).", "r²SCAN+rVV10 single point on a slab in our DFT code, with a search for lower electronic states, 2 runs (90 to 100 atoms): 212 to 334 s each on 16 vCPUs (AMD EPYC, Intel Xeon).", "optB88-vdW single point on a slab in our DFT code, with a search for lower electronic states, 2 runs (90 to 100 atoms): 889 to 3,901 s each on 16 vCPUs (AMD EPYC, Intel Xeon).", "RPBE single point on a slab in our DFT code, with a search for lower electronic states, 2 runs (90 to 100 atoms): 1,175 to 1,727 s each on 16 vCPUs (AMD EPYC).", "searches for saddles and their ends with a learned potential, and not DFT (100 atoms): 29 s on one shared H100.", "rev-vdW-DF2 force constants of an adsorbate by finite differences in our DFT code, 2 runs (100 atoms): 1,683 to 1,694 s each on 16 vCPUs (AMD EPYC)."]}